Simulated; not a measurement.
{"formula": "CsN3S2O4", "space_group": "P2_1/c", "property": "relaxed structure and formation energy", "method": {"name": "r²SCAN", "program": "dft", "known_error": "On oxides and halides in our tests, it missed measured formation enthalpies by 0.07 eV per atom and volumes by 1% on average. Its competing phases and elements may have used any of our builds. Put on one zero, their energies agreed within 0.13 meV per atom in nine of ten, but about one magnetic run in fifty ended in another state."}, "notes": ["A learned potential took the relaxation's first steps, and DFT finished it. No distortion of lower symmetry was looked for, except any that an order of spins or orbitals brings, so the crystal may be unstable against one.", "The hull is built from a list of measured and predicted phases of these elements, in the same method. Most of those were relaxed by a learned potential and then loosely by DFT, which in a few left the potential's cell as it was.", "A label such as N1 counts that element's sites, in the structure's order.", "The formation energy is relative to bcc Cs, N₂ molecules, orthorhombic S₈ and O₂ molecules.", "Our list of phases has no other structure of this formula, so none was compared.", "r²SCAN makes azides too stable beside N₂. In our tests without dispersion, 11 metal azides all came out below their measured formation enthalpies (Gray and Waddington, 1956, Proc. R. Soc. Lond. A 235, 106), by 0.5 to 1.1 eV for each N₃ group. So an azide can seem stable though the real one would release energy by giving off N₂.", "The gap in r²SCAN is typically 20 to 30% too narrow, by our tests."], "values": {"formation_energy_eV_per_atom": -0.773, "energy_above_hull_meV_per_atom": 306, "cohesive_energy_eV_per_atom": 4.0, "band_gap_eV": 3.04, "gap_is_direct": false, "least_direct_gap_eV": 3.1, "density_g_per_cm3": 2.72, "volume_Å3_per_atom": 18.51, "magnetic_order": "none", "dimensions_of_bonding": 3, "is_polar": false, "nearest_neighbours_Å": {"N–N": 1.15, "S–O": 1.46, "Cs–O": 3.15}, "neighbours": {"Cs": "8 O at 3.15 to 3.75 Å and 4 N at 3.41 to 3.56 Å [3 more N at 3.98 to 4.07 Å]", "N1": "1 N at 1.15 Å and 3 Cs (1 at 3.41, 1 at 3.46 and 1 at 3.56 Å)", "N2": "2 N at 1.15 and 1.20 Å (178° apart)", "N3": "1 N at 1.20 Å and 1 Cs at 3.47 Å", "S1 and S2": "2 O at 1.46 Å (114 to 115° apart)", "O1, O2 and O3": "1 S at 1.46 Å and 2 Cs at 3.18 to 3.44 Å", "O4": "1 S at 1.46 Å and 2 Cs at 3.15 and 3.75 Å"}, "shortest_distances_of_other_pairs_Å": {"Cs–S": 3.95}, "lowest_mixture_of_other_formulas": [{"formula": "Cs2S2O7", "space_group": "P-1", "share_of_atoms": 0.489, "formation_energy_eV_per_atom": -1.809, "structure_is_by_analogy": true}, {"formula": "N2", "space_group": "Pa-3", "share_of_atoms": 0.3, "formation_energy_eV_per_atom": -0.016, "structure_is_from": "the Materials Project"}, {"formula": "Cs2S5O16", "space_group": "P2_1", "share_of_atoms": 0.128, "formation_energy_eV_per_atom": -1.485, "structure_is_from": "OQMD"}, {"formula": "S", "share_of_atoms": 0.083}], "energy_above_that_mixture_meV_per_atom": 306}, "structure": {"cell": {"a": 9.128, "b": 10.517, "c": 8.181, "beta": 109.49}, "sites": [["Cs", "4e", 0.2015, 0.0819, 0.3999], ["N", "4e", 0.0495, 0.7166, 0.9218], ["N", "4e", 0.1407, 0.7216, 0.5203], ["N", "4e", 0.2371, 0.6545, 0.6191], ["S", "4e", 0.2802, 0.0037, 0.9373], ["S", "4e", 0.4561, 0.7286, 0.2338], ["O", "4e", 0.1678, 0.5411, 0.2752], ["O", "4e", 0.228, 0.1109, 0.0165], ["O", "4e", 0.4356, 0.6363, 0.0946], ["O", "4e", 0.432, 0.1713, 0.7616]], "relaxed_in": "r²SCAN", "before_relaxation": {"source": "a measured one from the Crystallography Open Database", "space_group": "P2_1/c", "cell": {"a": 8.945, "b": 10.454, "c": 8.152, "beta": 109.17}, "sites": [["Cs", "4e", 0.2061, 0.0768, 0.3967], ["N", "4e", 0.0426, 0.7165, 0.9226], ["N", "4e", 0.1336, 0.7212, 0.5211], ["N", "4e", 0.2328, 0.6533, 0.6214], ["S", "4e", 0.2793, 0.0091, 0.9308], ["S", "4e", 0.4493, 0.7332, 0.2369], ["O", "4e", 0.1648, 0.537, 0.2741], ["O", "4e", 0.2306, 0.1163, 0.0117], ["O", "4e", 0.4329, 0.6419, 0.0984], ["O", "4e", 0.4375, 0.1645, 0.7554]]}}, "measured": ["Measured at 130 K: a = 8.945 Å, b = 10.454 Å, c = 8.152 Å and β = 109.17° (Inorganic Chemistry, 2003; COD 4312958). The relaxed volume is 2.8% larger. In the measured cell, the relaxed fractional coordinates put every atom within 0.11 Å of its measured place."], "notes_on_the_results": {"notes": ["The relaxed crystal is itself among the listed phases, one from the Materials Project, and the Materials Project or the COD lists a sample in its space group.", "No moments survive from a start with parallel spins.", "The band gap is indirect, from the zone-boundary point k = (0.5, 0, 0) to the zone-boundary point k = (0, 0.5, 0.5). The least direct gap lies at the zone-boundary point k = (0.5, 0, 0). Here k is in the reciprocal axes of the conventional cell."]}, "run_times": {"relaxation_and_ground_state": ["The learned potential PET-MAD, first guess at the structure, which DFT may not use (40 atoms): 24 s on 4 vCPUs (Intel Xeon).", "r²SCAN single point, 2 runs (40 atoms): 10 s (60 k-points) and 16 s (16 k-points, spin-polarised) on 16 vCPUs (AMD EPYC).", "r²SCAN relaxation (40 atoms, 16 k-points, 9 steps): 24 s on 16 vCPUs (AMD EPYC).", "r²SCAN single point with band energies, 3 runs (40 atoms, 16 k-points): from 16 s (bands at 15 k-points) to 29 s (bands at 63 k-points) on 16 vCPUs (AMD EPYC), summing to 70 s.", "Together these used 34 vCPU-minutes."]}}